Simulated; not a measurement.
{"formula": "HoTiSi", "space_group": "P4/nmm", "property": "orbital make-up of the electronic states", "method": {"name": "r²SCAN, with Löwdin's projections of the states", "program": "our DFT code", "known_error": "In our tests on 61 crystals, our DFT code and VASP agreed within 0.05 eV on a centre and 1 point on a share nine times in ten, but another choice of orbitals often changes a share by 10 to 60% of itself, and typically moves a centre by 0.1 eV, or by 0.3 for an early metal's d and 0.7 for a metal's p."}, "notes": ["Our DFT code projects the states on free atoms' orbitals, made orthogonal by Löwdin's method, and our own script averages over energy, so counts and shares are approximate.", "A shell's centre is the mean energy of the middle 80% of its filled states, over all its element's atoms, and its marks are the means around their 10% and 90% points. Its count includes its share of the bonds, so a formally empty shell has one too.", "Energies are from the Fermi level, and states are counted down to −17 eV. A shell may have gaps between its marks, so its centre is a mean and needn't be a level. Weight in a distant band can pull a mark far out, and the centre too.", "Densities of states are of both spins, and are converged to about 5%, except beside narrow peaks and in dips. Those at the Fermi level are averaged over about 0.1 eV, so beside a steep edge they take in its tail.", "The rest of the states lies in shells that aren't named, such as most elements' outer s, or in no orbital, as between the atoms. Most metals' empty p shells aren't projected on, so their neighbours' counts and shares take in part of that weight.", "The d shell of Ho is wide enough to take in part of the neighbours' states, so its weight in the filled states and at the Fermi level can be too high.", "The remaining notes are on the crystal's structure and ground state.", "Ho is calculated as trivalent, with its 4f electrons held in the core, so their moment and levels are left out. Its PAW file is pslibrary's, regenerated with an added f projector that was set by agreement with VASP.", "r²SCAN can give a metal moments that are too large, or that the real one lacks, and can choose the wrong order."], "values": {"filled_shells": {"Ho 5d": {"electrons_per_atom": 2.1, "centre_eV": -1.86, "lower_mark_eV": -6.0, "upper_mark_eV": -0.3}, "Ti 3d": {"electrons_per_atom": 2.9, "centre_eV": -1.36, "lower_mark_eV": -3.8, "upper_mark_eV": -0.4}, "Si 3p": {"electrons_per_atom": 3.3, "centre_eV": -2.36, "lower_mark_eV": -3.9, "upper_mark_eV": -1.0}}, "states_at_the_fermi_level_per_eV_per_atom": 0.41, "mean_states_per_eV_per_atom_in_ranges_from_the_fermi_level": {"−1.5 to 0 eV": 0.77, "−0.3 to 0 eV": 0.5, "0 to 0.3 eV": 0.52, "0 to 1.5 eV": 0.67}, "shares_at_the_fermi_level_percent": {"Ho 5d": 44, "Ti 3d": 40, "Si 3p": 9, "the rest": 7}, "states_at_the_fermi_level_per_eV_per_atom_of_its_element": {"Ho 5d": 0.54, "Ti 3d": 0.49, "Si 3p": 0.1}}, "structure": {"origin_choice": 2, "cell": {"a": 4.002, "c": 7.605}, "sites": [["Ho", "2c", 0.25, 0.25, 0.3483], ["Ti", "2a", 0.75, 0.25, 0], ["Si", "2c", 0.25, 0.25, 0.7608]], "relaxed_in": "r²SCAN", "starting_structure": "a calculated one from the Materials Project"}, "ground_state": {"method": "r²SCAN", "program": "our DFT code", "energy_above_hull_meV_per_atom": 0, "magnetic_order_without_4f_moments": "ferromagnetic"}, "notes_on_the_results": {"notes": ["Within 1.5 eV of the Fermi level the density of states, per eV and atom and averaged over about 0.1 eV, is highest (1.77) at −0.65 eV. It stays above half of that from −0.83 to −0.38 eV. Within 1.5 eV of the Fermi level it is lowest (0.31) at −1.20 eV."]}, "run_times": {"this_property": ["Our DFT code, r²SCAN single point with density of states (6 atoms, 405 k-points, 2,304-point k-mesh for the density of states, spin-polarised): 16 s on 16 vCPUs (AMD EPYC)."]}}